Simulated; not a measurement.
{"formula": "AgPbSbS3", "space_group": "P2_1/c", "property": "spin–orbit splittings at the band edges", "method": {"name": "r²SCAN with spin–orbit coupling", "program": "dft", "known_error": "In our tests on 11 semiconductors with no atom heavier than tellurium, r²SCAN's split-off energies were typically 5% under the measured ones (in Carrier and Wei, arXiv:cond-mat/0403409), while its gaps are usually too narrow, and its spin splittings have had only one test against measurement (Sakano et al., arXiv:1205.3005)."}, "notes": ["The bands, and so the gap, were made self-consistent with spin–orbit coupling, with no atom moved.", "The crystal has an inversion, which with time reversal keeps every level twofold, so no band's spins are split.", "Coordinates of k are in the reciprocal axes of the conventional cell.", "The remaining notes are on the crystal's structure and ground state.", "r²SCAN puts Cu's and Ag's filled d levels too high, so such a compound's gap is typically 0.6 to 1.1 eV too narrow, and can close.", "With spin–orbit coupling a gap in r²SCAN is usually too narrow, so it needn't be nearer the real one than the gap without."], "caution": "Some of these results are doubtful; see the notes after them.", "structure": {"cell": {"a": 5.806, "b": 12.06, "c": 8.325, "beta": 92.16}, "sites": [["Ag", "4e", 0.2322, 0.078, 0.1308], ["Pb", "4e", 0.2609, 0.0817, 0.6483], ["Sb", "4e", 0.2639, 0.7477, 0.1089], ["S", "4e", 0.2294, 0.5934, 0.9049], ["S", "4e", 0.2443, 0.5879, 0.4337], ["S", "4e", 0.3022, 0.2186, 0.3631]], "relaxed_in": "r²SCAN", "starting_structure": "a calculated one from the Materials Project"}, "values": {"r²SCAN_gap_without_the_coupling_eV": 0.93, "r²SCAN_gap_with_the_coupling_eV": 0.69, "valence_top_at": "near k = (0.46, 0, 0.12)", "conduction_bottom_at": "near k = (0.45, 0.27, 0.02)", "valence_spin_splitting_meV": 0, "valence_spin_splitting_coefficient_α_eV_Å": 0, "conduction_spin_splitting_meV": 0, "conduction_spin_splitting_coefficient_α_eV_Å": 0}, "measured": ["Measured: band gap 1.5 eV (freieslebenite)."], "ground_state": {"method": "r²SCAN", "program": "dft", "energy_above_hull_meV_per_atom": 48, "magnetic_order": "none"}, "notes_on_the_results": {"notes": ["In so narrow a gap the coupling may have inverted the bands, which this calculation doesn't check.", "Without the coupling, neither edge is a threefold level that lies clear of the other bands, so no split-off energy is given.", "The remaining notes are on the crystal's structure and ground state.", "Another structure of this formula, a measured one (COD 9011427) in space group P2_1/c too but with its atoms arranged differently, lies 41 meV per atom below the crystal.", "The ground state's band edges weren't searched for again with spin–orbit coupling, so its gap with that may be too wide."]}, "run_times": {"this_property": ["r²SCAN+SOC single point with band energies (24 atoms, 36 k-points, with a search for the band edges over many further k-points): 33 s on 16 vCPUs (AMD EPYC)."]}}